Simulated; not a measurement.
{"formula": "KCa12Si4O18(SO4)2F", "space_group": "R-3m", "property": "phonon spectrum", "method": {"name": "harmonic phonons by finite displacements in r²SCAN", "program": "The DFT code for the forces and phonopy 4.13 for the interpolation, with our own scripts for the force constants and sums", "known_error": "In our tests of r²SCAN on insulators without moments, the highest optical frequency at Γ, without any longitudinal shift, was typically 1.3% from the measured one (91 crystals) and the entropy at 298 K 1.2% (62), with nine in ten within about 6 and 4%, but one soft polar mode was 30% too low."}, "notes": ["The force constants are from frozen waves at 4 distinct wavevectors, on a superlattice that is at least 14 Å across.", "The LO–TO splitting is from Born charges and ε∞ found by perturbation theory with r²SCAN.", "The optical frequencies at Γ are without the shift of the longitudinal modes.", "The sums over the modes are given whether or not the crystal survives to each temperature, and leave out anharmonicity and thermal expansion.", "An instability between the calculated wavevectors could be missed, as could a weak one to a uniform strain.", "The Debye temperature is that of a Debye spectrum with the same mean frequency, and can lie far from the usual one, which rests on the sound waves.", "The dispersion's lines are in the reciprocal axes of the conventional cell, and run from Γ up to the wave that doubles the primitive cell. A point with * is interpolated, which is least sure for the lowest branches, and can make a real mode imaginary. At ζ = 0 the longitudinal modes have their shift for that direction. Only the lowest and the highest modes are listed, and … stands for the rest.", "Wavevectors q are in the reciprocal axes of the conventional cell.", "The remaining notes are on the crystal's structure and ground state.", "The gap in r²SCAN is typically 20 to 30% too narrow, by our tests."], "values": {"has_imaginary_modes": false, "highest_frequency_cm-1": 1170, "optical_frequencies_at_gamma_cm-1": [74, 76, 80, 80, 86, 86, 90, 96, 96, 106, 106, 124, 130, 130, 131, 131, 132, 138, 152, 160, 160, 161, 163, 164, 164, 176, 176, 176, 176, 176, 182, 182, 185, 185, 186, 187, 187, 207, 207, 212, 212, 220, 220, 221, 221, 231, 231, 238, 238, 239, 258, 261, 262, 262, 264, 264, 269, 270, 276, 289, 296, 301, 301, 308, 308, 314, 316, 316, 318, 318, 334, 334, 343, 355, 360, 365, 365, 369, 369, 399, 399, 407, 407, 416, 436, 449, 449, 449, 449, 464, 464, 469, 469, 496, 503, 514, 514, 515, 521, 521, 533, 558, 558, 562, 562, 605, 605, 621, 621, 628, 628, 820, 825, 835, 844, 865, 871, 882, 897, 897, 912, 912, 920, 951, 951, 951, 951, 976, 976, 1090, 1130, 1130, 1137, 1137, 1141], "highest_longitudinal_frequency_at_gamma_cm-1": 1169, "frequencies_at_zone_boundary_cm-1": {"q = (0, 0, 3/2)": [40, 40, 52, 52, 72, 74, 75, 82, 92, 92, 101, 102, 102, 114, 114, 124, 124, 124, 127, 127, 138, 152, 160, 160, 163, 166, 166, 172, 172, 172, 175, 175, 175, 185, 187, 187, 192, 192, 193, 204, 204, 207, 207, 220, 220, 221, 221, 233, 233, 238, 238, 245, 245, 247, 262, 262, 264, 264, 269, 270, 276, 287, 289, 289, 301, 301, 308, 308, 316, 316, 318, 318, 324, 334, 334, 344, 362, 365, 365, 369, 369, 385, 400, 400, 407, 407, 429, 436, 447, 447, 453, 453, 459, 459, 472, 472, 502, 507, 514, 514, 515, 521, 521, 540, 558, 558, 562, 562, 605, 605, 621, 621, 628, 633, 820, 831, 837, 843, 872, 872, 897, 897, 912, 912, 920, 922, 951, 951, 951, 951, 976, 976, 1090, 1131, 1131, 1137, 1137, 1169], "q = (1/2, 0, 1/2)": [83, 84, 85, 87, 89, 94, 102, 104, 104, 109, 113, 115, 118, 121, 125, 126, 127, 136, 141, 147, 154, 156, 160, 164, 170, 173, 176, 178, 178, 179, 179, 183, 187, 187, 190, 195, 197, 200, 204, 206, 207, 212, 212, 219, 223, 226, 226, 227, 234, 235, 237, 237, 239, 241, 245, 250, 256, 258, 260, 264, 272, 273, 281, 284, 285, 286, 292, 300, 302, 313, 320, 321, 322, 325, 334, 340, 348, 360, 369, 387, 395, 399, 404, 408, 411, 413, 420, 430, 437, 438, 452, 455, 456, 461, 462, 463, 500, 500, 504, 510, 513, 520, 543, 544, 558, 561, 566, 567, 604, 612, 621, 622, 628, 628, 823, 826, 840, 844, 865, 866, 879, 883, 896, 909, 915, 951, 951, 952, 965, 975, 979, 997, 1098, 1115, 1123, 1131, 1146, 1169], "q = (0, 1/2, 1)": [84, 84, 89, 92, 92, 95, 100, 104, 105, 106, 108, 113, 119, 119, 122, 124, 134, 140, 142, 146, 150, 153, 165, 168, 168, 170, 175, 176, 179, 180, 180, 181, 185, 187, 194, 197, 198, 198, 204, 206, 208, 210, 216, 219, 220, 224, 226, 226, 233, 234, 235, 237, 239, 241, 243, 250, 257, 259, 262, 265, 272, 277, 281, 282, 284, 286, 292, 302, 303, 313, 319, 320, 322, 329, 333, 340, 351, 352, 369, 387, 396, 396, 400, 409, 413, 414, 419, 431, 437, 438, 450, 456, 457, 460, 461, 462, 498, 502, 504, 509, 514, 520, 543, 544, 558, 561, 566, 567, 604, 612, 620, 622, 628, 628, 824, 826, 840, 843, 864, 867, 880, 882, 896, 909, 915, 947, 951, 952, 973, 974, 984, 987, 1098, 1117, 1123, 1130, 1146, 1170]}, "dispersion_cm-1": {"(ζ, 0, 0)": {"ζ = 0": [0, 0, 0, 74, 76, 79, 79, 86, 87, 90, 96, 96, 106, 108, 124, 130, 131, 131, 131, 132, "…", 1090, 1131, 1131, 1137, 1141, 1158], "ζ = 3/4*": [61, 63, 74, 79, 82, 90, 92, 96, 97, 101, 107, 108, 116, 119, 124, "…", 1125, 1126, 1141, 1143, 1161], "ζ = 3/2": [84, 84, 89, 92, 92, 95, 100, 104, 105, 106, 108, 113, 119, 119, 122, "…", 1117, 1123, 1130, 1146, 1169]}, "(ζ, ζ, 0)": {"ζ = 0": [0, 0, 0, 74, 76, 79, 79, 86, 87, 90, 96, 96, 106, 108, 124, 130, 131, 131, 131, 132, "…", 1090, 1131, 1131, 1137, 1141, 1158], "ζ = 1/3*": [79, 84, 90, 91, 98, 106, 106, 107, 111, 112, 113, 114, 125, 125, 126, "…", 1106, 1120, 1140, 1140, 1170], "ζ = 1/2": [84, 84, 89, 92, 92, 95, 100, 104, 105, 106, 108, 113, 119, 119, 122, "…", 1117, 1123, 1130, 1146, 1169]}, "(0, 0, ζ)": {"ζ = 0": [0, 0, 0, 74, 76, 79, 79, 86, 86, 95, 96, 96, 106, 106, 124, 130, 130, 131, 131, 132, 138, 152, 160, 160, "…", 976, 1090, 1131, 1131, 1137, 1137, 1169], "ζ = 3/4*": [23, 23, 40, 67, 67, 74, 76, 91, 91, 94, 99, 99, 110, 110, 115, 124, 127, 127, 129, 129, 138, 152, "…", 976, 1090, 1131, 1131, 1137, 1137, 1169], "ζ = 3/2": [40, 40, 52, 52, 73, 74, 75, 82, 92, 92, 101, 102, 102, 114, 114, 124, 124, 124, 127, 127, 138, 152, "…", 976, 1090, 1131, 1131, 1137, 1137, 1169]}}, "density_of_states": {"bin_width_cm-1": 100, "percent_of_modes": [6, 22, 21, 11, 11, 8, 4, 0, 7, 7, 1, 4]}, "mean_frequency_cm-1": 412, "mean_frequency_by_element_cm-1": {"K": 94, "Ca": 229, "Si": 586, "S": 682, "O": 464, "F": 330}, "debye_temperature_of_the_mean_frequency_K": 790, "widest_gap_cm-1": 187, "branch_groups": [{"branches": 96, "range_cm-1": [0, 477], "kinetic_energy_percent": {"O": 50, "Ca": 37}}, {"branches": 8, "range_cm-1": [496, 549], "kinetic_energy_percent": {"O": 74, "Si": 22}}, {"branches": 4, "range_cm-1": [556, 570], "kinetic_energy_percent": {"O": 82, "Si": 14}}, {"branches": 6, "range_cm-1": [602, 633], "kinetic_energy_percent": {"O": 79, "S": 20}}, {"branches": 4, "range_cm-1": [820, 844], "kinetic_energy_percent": {"O": 84, "Si": 16}}, {"branches": 2, "range_cm-1": [864, 872], "kinetic_energy_percent": {"O": 72, "Si": 28}}, {"branches": 12, "range_cm-1": [879, 997], "kinetic_energy_percent": {"O": 66, "Si": 33}}, {"branches": 6, "range_cm-1": [1090, 1170], "kinetic_energy_percent": {"O": 55, "S": 44}}], "zero_point_energy_meV_per_atom": 76.6, "vibrational_free_energy_meV_per_atom": {"50 K": 77, "100 K": 75, "200 K": 67, "298 K": 51, "600 K": -31, "1000 K": -194}, "vibrational_entropy_J_per_K_mol_atoms": {"50 K": 1.0, "100 K": 4.4, "200 K": 12.1, "298 K": 18.6, "600 K": 32.9, "1000 K": 44.7}, "isochoric_heat_capacity_J_per_K_mol_atoms": {"50 K": 2.6, "100 K": 7.7, "200 K": 14.4, "298 K": 18.0, "600 K": 22.4, "1000 K": 23.9}, "isochoric_specific_heat_at_298_K_J_per_g_K": 0.731, "mean_on_site_force_constant_N_per_m": {"K": 23, "Ca": 145, "Si": 730, "S": 1243, "O": 283, "F": 128}, "rms_displacement_along_one_axis_at_298_K_Å": {"K": 0.153, "Ca": 0.081, "Si": 0.067, "S": 0.08, "O": 0.098, "F": 0.076}, "rms_displacement_along_one_axis_at_0_K_Å": {"K": 0.069, "Ca": 0.047, "Si": 0.041, "S": 0.043, "O": 0.06, "F": 0.054}, "rms_displacement_by_axis_at_298_K_Å": {"K": {"c": 0.158, "perpendicular to c": 0.15}, "Ca": {"c": 0.089, "perpendicular to c": 0.077}, "Si": {"c": 0.074, "perpendicular to c": 0.063}, "S": {"c": 0.067, "perpendicular to c": 0.086}, "O": {"c": 0.099, "perpendicular to c": 0.097}, "F": {"c": 0.077, "perpendicular to c": 0.076}}}, "structure": {"cell": {"a": 7.178, "c": 40.998}, "sites": [["K", "3a", 0, 0, 0], ["Ca", "18h", 0.1544, 0.8456, 0.5337], ["Ca", "18h", 0.1575, 0.8425, 0.3982], ["Si", "6c", 0, 0, 0.0828], ["Si", "6c", 0, 0, 0.2041], ["S", "6c", 0, 0, 0.3233], ["O", "6c", 0, 0, 0.1232], ["O", "6c", 0, 0, 0.2446], ["O", "6c", 0, 0, 0.3597], ["O", "6c", 0, 0, 0.4318], ["O", "18h", 0.1119, 0.8881, 0.6891], ["O", "18h", 0.1256, 0.8744, 0.1921], ["O", "18h", 0.1263, 0.8737, 0.0727], ["F", "3b", 0, 0, 0.5]], "relaxed_in": "r²SCAN", "starting_structure": "a measured one from the Crystallography Open Database"}, "ground_state": {"method": "r²SCAN", "program": "dft", "energy_above_hull_meV_per_atom": 0, "magnetic_order": "none"}, "notes_on_the_results": {"notes": ["The zone's boundary is listed only where a wave doubles the cell. The softest mode there has 50% of its kinetic energy on Ca, 34% on O and 13% on Si, and moves the atoms mostly perpendicular to c."]}, "run_times": {"this_property": ["r²SCAN single point (46 atoms, 32 k-points): 30 s on 4 vCPUs (AMD EPYC).", "r²SCAN single point, 141 runs: from 18 s (46 atoms, 32 k-points) to 56 s (92 atoms, 16 k-points) on 16 vCPUs (AMD EPYC), summing to 91 min.", "r²SCAN DFPT permittivity and Born charges with their ground state (46 atoms, 25 k-points, further k-points of its own for the field's response): 25 s on 16 vCPUs (AMD EPYC).", "phonopy, phonon spectrum and thermal properties from given force constants (46 atoms): 17 s on 4 vCPUs (AMD EPYC).", "phonopy, phonon density of states from given force constants (46 atoms): 8 s on 4 vCPUs (AMD EPYC).", "phonopy, phonon dispersion from given force constants (46 atoms): 3 s on 4 vCPUs (AMD EPYC).", "Together these used 24 vCPU-hours."]}}